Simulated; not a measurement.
{"formula": "KBr", "space_group": "Fm-3m", "property": "sound speeds, the Debye temperature, and rough estimates of the thermal conductivity", "method": {"name": "Christoffel's equation for sound, starting from the crystal as relaxed in SCAN", "program": "VASP 6.6.1", "run_in": "SCAN", "by_quantity": ["Debye temperature, longitudinal speed of sound, transverse speed of sound: SCAN, from the elastic constants"], "in_general": "The elastic constants, from strained cells in the ground state's own method, give the speeds and the Debye temperature. Cahill's model gives the conductivity of a glass, and Slack's formula a rough one for the crystal, with no scattering calculated and the anharmonicity guessed from Poisson's ratio. In our test on 51 measured crystals, with r²SCAN's elastic constants, Slack's was typically off by a factor of 2.6, either way. The ground state's own program gives the stresses. Our own scripts fit the elastic constants to them, and apply the published formulas."}, "structure": {"cell": {"a": 6.566}, "sites": [["K", "4a", 0, 0, 0], ["Br", "4b", 0.5, 0.5, 0.5]], "relaxed_in": "SCAN", "starting_structure": "a measured one from the Crystallography Open Database"}, "values": {"longitudinal_sound_speed_of_a_polycrystal_in_km/s": 3.21, "shear_sound_speed_of_a_polycrystal_in_km/s": 1.79, "Debye_mean_of_the_sound_speeds_in_km/s": 1.91, "highest_sound_speed_in_any_direction_in_km/s": 3.84, "lowest_sound_speed_in_any_direction_in_km/s": 1.38, "acoustic_impedance_of_a_polycrystal_in_MRayl": 9.0, "Debye_temperature_from_the_elastic_constants_in_K": 174, "least_lattice_thermal_conductivity_at_300_K_by_Cahill's_model_in_W/(m_K)": 0.34, "lattice_thermal_conductivity_at_300_K_by_Slack's_formula_in_W/(m_K)": 2.6}, "notes_on_the_results": {"notes": ["Sound, from the elastic constants by VASP's SCAN: in a polycrystal 3.21 km/s lengthwise and 1.79 in shear, from a bulk modulus of 16.8 GPa, a shear modulus of 9.0 GPa and a density of 2.79 g/cm³. Its acoustic impedance is 9.0 MRayl.", "The three waves' speeds in km/s are 3.84, 1.38 and 1.38 along a. Over all directions they range from 1.38 to 3.84.", "Debye temperature: 174 K, from a mean speed of 1.91 km/s, which is over the single crystal's directions and weights the slowest waves most.", "Cahill's model gives 0.34 W/(m K) at 300 K for the conductivity that its lattice would have as a glass, which is roughly the least that it could have.", "Slack's formula gives 2.6 W/(m K) at 300 K, for 2 atoms in the primitive cell and a Grüneisen parameter of 1.62, which is only guessed from Poisson's ratio, 0.27. No scattering of phonons was calculated."]}, "run_times": {"this_calculation": ["The learned potential PET-OMat, finite-difference Hessian to precondition DFT's relaxation, 2 runs (2 atoms): 1 s each on 4 vCPUs (AMD EPYC).", "VASP, SCAN relaxation in a fixed cell for the elastic constants, 2 runs (2 atoms, 7×7×7 k-mesh, 1 step): 27 to 35 s each on 4 vCPUs (Intel Xeon).", "Together these used 4.3 vCPU-minutes."]}}